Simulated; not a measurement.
{"formula": "Cs3MoBr6", "space_group": "P2_1/c", "property": "relaxed structure and formation energy", "method": {"name": "r²SCAN+U+rVV10 (U = 2.7 eV on Mo)", "program": "dft", "known_error": "On oxides and halides with a U in our tests, it missed measured formation enthalpies by 0.03 eV per atom and volumes by 2% on average. Its competing phases and elements may have used any of our builds. Put on one zero, their energies agreed within 0.13 meV per atom in nine of ten, but about one magnetic run in fifty ended in another state."}, "notes": ["The hull is built from a list of measured and predicted phases of these elements, in the same method. Most of those were relaxed by a learned potential and then loosely by DFT, which in a few left the potential's cell as it was.", "The energies of the metals with a U, and of O₂, F₂ and Cl₂, each have a shift that is fitted to measured formation enthalpies.", "A label such as Cs1 counts that element's sites, in the structure's order.", "The formation energy is relative to bcc Cs, Mo's fitted energy and solid Br₂.", "Our list of phases has no other structure of this formula, so none was compared.", "r²SCAN+U+rVV10 can choose the wrong magnetic order, or give one to a crystal that really has none."], "caution": "Some of these results are doubtful; see the notes after them.", "structure": {"cell": {"a": 7.745, "b": 8.704, "c": 14.118, "beta": 123.49}, "sites": [["Cs", "2a", 0, 0, 0], ["Cs", "4e", 0.2919, 0.0812, 0.7557], ["Mo", "2d", 0.5, 0, 0.5], ["Br", "4e", 0.2022, 0.0222, 0.2842], ["Br", "4e", 0.2466, 0.6506, 0.0358], ["Br", "4e", 0.3955, 0.2345, 0.0444]], "relaxed_in": "r²SCAN+U+rVV10 (U = 2.7 eV on Mo)", "before_relaxation": {"source": "a calculated one from the Alexandria database", "space_group": "P2_1/c", "cell": {"a": 8.291, "b": 8.61, "c": 14.374, "beta": 124.01}, "sites": [["Cs", "2a", 0, 0, 0], ["Cs", "4e", 0.2762, 0.0677, 0.7554], ["Mo", "2d", 0.5, 0, 0.5], ["Br", "4e", 0.2016, 0.021, 0.2904], ["Br", "4e", 0.2872, 0.6662, 0.0461], ["Br", "4e", 0.3892, 0.243, 0.0486]]}}, "values": {"formation_energy_eV_per_atom": -1.601, "energy_above_hull_meV_per_atom": 43, "band_gap_eV": 3.43, "gap_is_direct": true, "least_direct_gap_eV": 3.43, "density_g_per_cm3": 4.08, "volume_Å3_per_atom": 39.68, "magnetic_order": "antiferromagnetic", "kind_of_order_is_decided_in_this_method": false, "net_moment_μB_per_formula_unit": 0.0, "dimensions_of_bonding": 3, "is_polar": false, "nearest_neighbours_Å": {"Mo–Br": 2.62, "Cs–Br": 3.41}, "neighbours": {"Cs1": "6 Br (2 at 3.41, 2 at 3.44 and 2 at 3.48 Å) [CsBr₆ octahedron, angles 83 to 97°]", "Cs2": "9 Br at 3.55 to 4.35 Å", "Mo": "6 Br (2 at 2.62, 2 at 2.63 and 2 at 2.64 Å) [MoBr₆ octahedron]", "Br1": "1 Mo at 2.62 Å and 4 Cs (3 at 3.41 to 3.66 and 1 at 4.35 Å)", "Br2": "1 Mo at 2.63 Å and 4 Cs at 3.48 to 3.97 Å", "Br3": "1 Mo at 2.64 Å and 4 Cs at 3.44 to 3.93 Å"}, "lowest_mixture_of_other_formulas": [{"formula": "Cs3Mo2Br9", "space_group": "P6_3/mmc", "share_of_atoms": 0.7, "formation_energy_eV_per_atom": -1.465, "structure_is_from": "the Materials Project"}, {"formula": "CsBr", "space_group": "Pm-3m", "share_of_atoms": 0.3, "formation_energy_eV_per_atom": -2.06, "structure_is_from": "the Materials Project"}], "energy_above_that_mixture_meV_per_atom": 43}, "notes_on_the_results": {"notes": ["DFT reaches this structure both by itself and after a learned potential has taken the relaxation's first steps. No distortion of lower symmetry was looked for, except any that an order of spins or orbitals brings, so the crystal may be unstable against one.", "The magnetic order is undecided, since the lowest states are too close to rank with confidence. The spins lie 7.7 Å or more apart and hardly couple, so they would be paramagnetic at all but the lowest temperatures.", "Occupations of the d shells' natural orbitals, out of 1 for each spin, with U = 2.7 eV on Mo: Mo, majority 0.99 × 3, 0.39, 0.38 and minority 0.29 × 2, 0.09 × 3.", "The band gap is direct, at the zone-boundary point k = (0.5, 0.5, −0.5). The valence bands are as high at the zone-boundary point k = (0.5, 0.5, −1), to within 0.01 eV. Here k is in the reciprocal axes of the conventional cell.", "The gap in r²SCAN+U+rVV10 may be too narrow, but a U on Mo or W can also open a gap in a crystal that is really a metal."]}, "run_times": {"relaxation_and_ground_state": ["The learned potential PET-MAD, first guess at the structure, which DFT may not use (20 atoms): 10 s on 4 vCPUs (Intel Xeon).", "r²SCAN+U+rVV10 single point, 16 runs (spin-polarised): from 9 s (20 atoms, 12 k-points, light settings) to 60 s (40 atoms, 16 k-points, light settings) on 16 vCPUs, summing to 6.4 min.", "r²SCAN+U+rVV10 single point (20 atoms, 12 k-points, light settings): 45 s on 4 vCPUs (Intel Xeon).", "r²SCAN+U+rVV10 relaxation, 7 runs (20 atoms, spin-polarised): from 8 s (8 k-points, 2 steps) to 62 s (60 k-points, 2 steps) on 16 vCPUs, summing to 4.1 min.", "r²SCAN+U+rVV10 single point with band energies, 4 runs (20 atoms, 60 k-points, spin-polarised): from 62 s (bands at 9 k-points) to 2.5 min (bands at 84 k-points) on 16 vCPUs (Intel Xeon), summing to 7.3 min.", "Together these used 4.8 vCPU-hours."]}}